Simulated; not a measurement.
{"formula": "YSc2In3Se6", "space_group": "C2/m", "property": "point defect", "of": {"defect": "Zr on Y's site"}, "method": {"name": "HSE06 supercell at one k-point, with the atoms held where r²SCAN+rVV10 left them after a search in PBEsol, and corrected for its size", "program": "VASP 6.6.1, with our DFT code for the band gap and the permittivities, our DFT code for the step to the valence-band top, and pydefect 0.10.1 for the correction", "known_error": "Twenty donors' levels were 0.13 eV from measured ones on average, but the eight deeper than 0.1 eV were 0.3 off and the worst 1.2. Any check of this hybrid's levels against measurement, here or in the notes, used r²SCAN's step from the supercell's highest filled level to the valence-band top. None was repeated with the hybrid's own step, which is used here. That step is calculated in our DFT code, and is taken to be the same in VASP."}, "notes": ["Charges from +1 to −3 were calculated, in a supercell of 48 atoms whose images lie 11.2 Å apart. There, at one mean-value k-point, away from Γ, VASP relaxed 20 defect structures with PBEsol, and then, with r²SCAN+rVV10, the best at each charge that the defect held. A relaxation stops, often at its first step in the second functional, once it is predicted to gain under 4 meV more in the first or 8 meV in the second, and that gain is counted. One that runs out of steps may have up to 50 meV left. The size correction (after Kumagai and Oba) uses a static permittivity of 30 to 54 by axis.", "Where Zr has a partly filled d or f shell, its levels are less sure, since its structures and spins come from semilocal functionals, and a hybrid too can misplace such a shell.", "Each charge's spin was chosen at a k-point that splits degenerate levels, and in PBEsol unless another came close there, so a higher one may be the true one. Only the nearest neighbours are listed, so longer bonds may be left out."], "caution": "Some of these results are doubtful; see the notes after them.", "values": {"host_band_gap_eV": 0.73, "stable_charges": [1, 0, -1], "transition_levels": [{"charges": "+1/0", "above_valence_band_eV": 0.38, "below_conduction_band_eV": 0.35}, {"charges": "0/-1", "above_valence_band_eV": 0.69, "below_conduction_band_eV": 0.03}]}, "structure": {"cell": {"a": 6.879, "b": 11.895, "c": 7.959, "beta": 106.67}, "sites": [["Y", "2a", 0, 0, 0], ["Sc", "4g", 0, 0.3332, 0], ["In", "2d", 0, 0.5, 0.5], ["In", "4h", 0, 0.1625, 0.5], ["Se", "4i", 0.2799, 0, 0.7994], ["Se", "8j", 0.2414, 0.1733, 0.2053]], "relaxed_in": "r²SCAN+rVV10", "starting_structure": "a calculated one from the Alexandria database"}, "ground_state": {"method": "r²SCAN+rVV10", "program": "our DFT code", "energy_above_hull_meV_per_atom": 40, "magnetic_order": "none"}, "notes_on_the_results": {"notes": ["VASP then ran HSE06 on four of the defect's structures and on the perfect cell, with the atoms held. Those are the states that were stable in r²SCAN or might become so, with any other spin that lay lowest in PBEsol but that neither of the two could hold, and the hybrid hasn't tested any other charge. The valence-band top is the perfect cell's highest level, moved by HSE06's own step from its k-point to the true top, and the gap of 0.7 eV is HSE06's by our DFT code. The step from the perfect cell's highest filled level to the valence-band top is 0.78 eV, by two HSE06 runs in our DFT code on r²SCAN+rVV10's structures: the perfect supercell at its one k-point, and the crystal's own cell on a k-mesh. Having only one k-point shifts that level, usually downwards through the exact exchange, and counting the step from it cancels that error.", "As the Fermi level rises through the gap, the defect's charge goes from +1 to 0, then −1. (+1/0) lies 0.38 eV above the valence-band top and 0.35 eV below the conduction-band bottom. (0/−1) lies 0.69 eV above the valence-band top and 0.03 eV below the conduction-band bottom.", "Counting from the valence-band top, the study from r²SCAN+rVV10's energies, in the same gap, has (+1/0) at 0.25 eV; (0/−1) at 0.49 eV.", "At a charge of +1, it has 6 Se at 2.72 Å, where Y had 6 Se at 2.84 Å. At a charge of 0, with one unpaired electron and 62% of the atoms' spin on one Zr, it has 6 Se at 2.75 Å, where Y had 6 Se at 2.84 Å. At a charge of −1, with two unpaired electrons and 47% of the atoms' spin on one Zr, it has 6 Se at 2.77 Å, where Y had 6 Se at 2.84 Å.", "The level (0/−1) lies so near the conduction-band bottom that the charge −1 may not be stable.", "The remaining notes are on the crystal's structure and ground state.", "In r²SCAN+rVV10, a gap as narrow as this crystal's is often half the real one, or less."]}, "run_times": {"this_property": ["Our DFT code, r²SCAN single point (12 atoms, 30 k-points): 13 s on 4 vCPUs (AMD EPYC).", "Our DFT code, r²SCAN single point (12 atoms, 160 k-points): 11 s on 16 vCPUs (AMD EPYC).", "Our DFT code, r²SCAN single point with band energies, 2 runs (12 atoms, 84 k-points): 10 s (bands at 36 k-points) and 17 s (bands at 135 k-points) on 16 vCPUs (AMD EPYC).", "Our DFT code, HSE06 single point with band energies (12 atoms, 48 k-points, bands at 4 k-points): 3.6 min on 16 vCPUs (AMD EPYC).", "Our DFT code, r²SCAN single point with band energies (12 atoms, 63 k-points, bands at 4 k-points): 14 s on 4 vCPUs (AMD EPYC).", "Our DFT code, r²SCAN DFPT Γ-point phonons, permittivity and Born charges with their ground state (12 atoms, 84 k-points, 525-point k-mesh for the density and further k-points of its own for the field's response): 5.2 min on 16 vCPUs (AMD EPYC).", "pydefect, finite-size charge corrections, 26 runs: 2 to 3 s each on 4 vCPUs, summing to 59 s.", "Our DFT code, HSE06 single point of the perfect supercell for the step to the valence-band top (48 atoms, 1 k-point): 71 s on 16 vCPUs (Intel Xeon).", "Our DFT code, HSE06 single point with band edges for the step to the valence-band top (12 atoms, 100 k-points): 1.7 min on 16 vCPUs (Intel Xeon).", "Its runs, timed or not, include those on the perfect crystal, and the semilocal search for the defect's structures."]}}